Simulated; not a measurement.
{"formula": "CaAlO(BO3)", "space_group": "Ccc2", "property": "piezoelectric response", "method": {"name": "r²SCAN, from the Berry phases and stresses of strained cells, the Born charges and the vibrations at Γ, at 0 K", "program": "dft", "known_error": "In our tests of r²SCAN on three crystals like wurtzite, d₃₃ was 2 to 20% from the measured one, and a soft crystal's coefficients, or those whose electrons' and atoms' parts largely cancel, can be much further off."}, "notes": ["The coefficients are the independent ones of one domain, in Voigt's notation, with x along a and y in the plane of a and b. e is for a held strain, and d for a free crystal.", "The remaining notes are on the crystal's structure and ground state.", "The gap in r²SCAN is typically 20 to 30% too narrow, by our tests."], "values": {"largest_longitudinal_e_C_per_m2": 0.29, "largest_longitudinal_d_pC_per_N": 4.2, "largest_shear_d_pC_per_N": 7.0, "size_of_hydrostatic_d_pC_per_N": 3.6, "largest_longitudinal_g_mV_m_per_N": 75.5, "largest_thickness_coupling_k2_percent": 1.3, "largest_shear_thickness_coupling_k2_percent": 3.4, "largest_clamped_film_e31f_C_per_m2": 0.6, "largest_harvesting_figure_GPa": 4.8, "e_C_per_m2": {"e15": 0.03, "e24": 0.1, "e31": 0.37, "e32": 0.58, "e33": -0.07}, "d_pC_per_N": {"d15": 0.7, "d24": 7.0, "d31": 0.6, "d32": 4.9, "d33": -2.0}, "elastic_constants_GPa": {"C11": 119, "C12": 85.4, "C13": 62.7, "C22": 130, "C23": 56.6, "C33": 196, "C44": 14.1, "C55": 43.0, "C66": 31.0}}, "structure": {"cell": {"a": 8.259, "b": 15.232, "c": 5.751}, "sites": [["Ca", "8d", 0.1426, 0.093, 0], ["Al", "8d", 0.0136, 0.294, 0.2713], ["B", "8d", 0.2368, 0.39, 0.5342], ["O", "8d", 0.0316, 0.2332, 0.018], ["O", "8d", 0.131, 0.0579, 0.5632], ["O", "8d", 0.1511, 0.3671, 0.7316], ["O", "8d", 0.1881, 0.3611, 0.3169]], "relaxed_in": "r²SCAN", "starting_structure": "a measured one from the Crystallography Open Database"}, "ground_state": {"method": "r²SCAN", "program": "dft", "energy_above_hull_meV_per_atom": 10, "magnetic_order": "none"}, "notes_on_the_results": {"notes": ["The longitudinal e is largest in size along (x, y, z) = (0.00, 0.83, 0.56), at +0.29 C/m². Of that, −0.02 comes from the electrons with the atoms held, and +0.31 from the atoms' shifts, to which the vibration at 105 cm⁻¹ (73% O and 16% Al, by kinetic energy) gives +0.24.", "A plate's most nearly longitudinal thickness vibration has a coupling k² of up to 1.3%, with the plate's normal along (x, y, z) = (0.00, 0.86, 0.51). Along it, the static permittivity with the cell held is 6.2, and the stiffness against stretching is 117 GPa. A shear thickness vibration's k² is up to 3.4%, with the normal along (x, y, z) = (0.00, 0.52, 0.86). Its motion is along (x, y, z) = (0.00, 0.96, −0.27), with an e of 0.30 C/m² in size and a stiffness at zero field of 36.2 GPa. The static permittivity along that normal is 7.6.", "In a film that its substrate holds in the plane, the transverse coefficient e₃₁,f, which is the charge on its faces for a stretch in the plane, is up to 0.60 C/m² in size, with the film's normal along c. With that normal, e₃₁,f is +0.60 C/m² for a stretch along (x, y, z) = (0.00, 1.00, 0.00), against +0.39 for one across that. Of the +0.60, −0.05 comes from the electrons with the atoms held, and +0.65 from the atoms' shifts, to which the vibration at 105 cm⁻¹ (73% O and 16% Al, by kinetic energy) gives +0.58. The harvesting figure e₃₁,f²/ε is up to 4.8 GPa, with the normal along c, where the film's relative permittivity is 8.5.", "In size, the largest longitudinal d is 4.2 pC/N, along (x, y, z) = (0.00, 0.85, 0.53). The largest voltage coefficient g of a plate with electrodes on its faces, which is d over the free crystal's permittivity, both along its normal, is 75.5 mV m/N, along (x, y, z) = (0.00, 0.87, 0.48). The largest shear coefficient of any cut is 7.0 pC/N in size, with the field along b, and the shear in a plane that contains the field. The hydrostatic coefficient, which is the polarisation that an equal pressure on all sides gives, is 3.6 pC/N in size. For a field along the polar axis, in whichever sense gives the larger result, the least of the three principal strain coefficients is −2.0 pC/N."]}, "run_times": {"this_property": ["r²SCAN DFPT Γ-point phonons, permittivity and Born charges with their ground state (28 atoms, 24 k-points, further k-points of its own for the field's response): 74 s on 16 vCPUs (AMD EPYC).", "r²SCAN single point with Berry-phase polarisation, 7 runs (28 atoms, 45 k-points): 60 s to 2.2 min each on 4 vCPUs, summing to 10 min.", "Together these used 62 vCPU-minutes."]}}